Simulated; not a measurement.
{"formula": "SrY2O4", "space_group": "Fd-3m", "property": "point defect", "of": {"defect": "interstitial Sr"}, "method": {"name": "r²SCAN supercell at one k-point, searched from several starting structures in PBEsol, corrected for its size, and set against HSE06's band edges", "program": "VASP 6.6.1, with our DFT code for the band edges and the permittivity, and pydefect 0.10.1 for the correction"}, "notes": ["Only its likeliest places were calculated, so a lower one may have been missed. Only the nearest neighbours are listed, so longer bonds may be left out. HSE06 often makes so wide a gap too narrow, by a few tenths of an eV or, in the widest, by over 2 eV, so levels may lie further from one edge or both than is given, and one just inside the true gap may be missed. The edges' error also passes into the formation energies of charged states, and of those with a shallow or localised carrier.", "The remaining notes are on the crystal's structure and ground state.", "The gap in r²SCAN is typically 20 to 30% too narrow, by our tests."], "caution": "Some of these results are doubtful; see the notes after them.", "structure": {"origin_choice": 2, "cell": {"a": 9.78}, "sites": [["Sr", "8a", 0.125, 0.125, 0.125], ["Y", "16d", 0.5, 0.5, 0.5], ["O", "32e", 0.2669, 0.2669, 0.2669]], "relaxed_in": "r²SCAN", "starting_structure": "a calculated one from the Open Quantum Materials Database"}, "values": {"host_band_gap_eV": 5.28, "stable_charges": [2, 1], "further_charges_may_be_stable": true, "transition_levels": [{"charges": "+2/+1", "above_valence_band_eV": null, "below_conduction_band_eV": null}], "formation_energy_with_fermi_level_at_valence_band_top_eV": {"+2": -5.68, "+1": null}, "formation_energy_with_fermi_level_in_mid_gap_eV": -0.41, "growth_for_these_energies": {"favours_the_defect": "most", "chemical_potentials_from_elements_at_0_K_eV": {"Sr": 0.0}, "in_equilibrium_with": ["the phases into which the crystal would decompose, in its place", "elemental Sr"]}, "opposite_growth": {"chemical_potentials_from_elements_at_0_K_eV": {"Sr": -4.85}, "in_equilibrium_with": ["the phases into which the crystal would decompose, in its place", "O₂ gas at 1000 K and 1 bar", "solid SrO from the Materials Project"], "adds_to_formation_energy_eV": 4.85}, "unpaired_electrons": {"+2": 0, "+1": 1}}, "ground_state": {"method": "r²SCAN", "program": "our DFT code", "energy_above_hull_meV_per_atom": 26, "magnetic_order": "none"}, "notes_on_the_results": {"notes": ["Charges from +2 to −4 were calculated, in a supercell of 56 atoms whose images lie 9.8 Å apart. There, at one mean-value k-point, away from Γ, VASP relaxed 16 defect structures with PBEsol, and then, with r²SCAN, the best at each charge that the defect held. A relaxation stops, often at its first step in the second functional, once it is predicted to gain under 4 meV more in the first or 8 meV in the second, and that gain is counted. One that runs out of steps may have up to 50 meV left. The size correction (after Kumagai and Oba) uses a static permittivity of 13.0.", "Aligned by the mean electrostatic potential, HSE06's valence-band top lies 0.72 eV below r²SCAN's, and its conduction-band bottom 0.19 eV above r²SCAN's, whose gap is 4.36 eV with the supercell's settings. Unless it is said below, a deep level stays put while those edges move, so its depth changes by that edge's shift.", "It isn't known whether the defect can turn negative.", "At a charge of +2, it has 5 O at 2.31 to 2.66 Å, and one Sr atom has moved 1.7 Å away from it. At a charge of +1 the defect has the localised electron. 26% of its orbital is on one Y, with 22% in all on two more Y and 18% in all on two Sr, up to 4.8 Å away. The first Y's 6 bonds to O, of 2.26 to 2.39 Å, change by between −0.03 and +0.13 Å.", "These energies put the crystal 16 meV per atom above its competing phases of other formulas, which is within the functional's error, so it is taken as level with them, which narrows the chemical potentials' range or fixes them.", "The following capture's numbers are only for information, and aren't settled, since the energy of one of its two charges isn't. At a charge of +1 the defect can capture a hole from the valence-band top, which frees 4.76 eV. The atoms then move, by 1.6 amu^½ Å in mass-weighted distance, and give 0.79 eV to phonons, so the emission peaks at 3.97 eV. Of that relaxation, 0.46 eV is the correction for the cell's size, mostly for the ions' polarisation beyond it. The motion and its forces are only those within the cell. By the forces that set off that motion, the phonons' mean energy is 51 meV, and so the Huang–Rhys factor is 15. That makes the band 0.47 eV wide at half its height in the cold, and 0.54 eV at 300 K. The two states' parabolas cross 5.0 eV up, which is the classical barrier to capture without light. Any error in HSE06's gap passes into these energies.", "These further numbers aren't settled. A state at a charge of 0 isn't counted, since this method can't put a further, loosely held electron on the same footing as the trapped first one. If it is counted, then by r²SCAN's own states, at +2, +1, 0, −2, −3 and −4, without the trapped one, (+1/0) lies 1.03 eV inside the conduction band. A carrier in a wide orbital is counted from its band edge there, and moves with it from r²SCAN to HSE06. The energy of so spread an electron depends on the cell. At its one k-point, the perfect crystal's lowest empty level lies 0.49 eV above the conduction-band bottom.", "At a charge of +1 the electron is loosely trapped. In our tests such ones came out up to 1.1 eV deeper than in HSE06, so that charge's energy and levels aren't settled. Whether a charge more negative than +1 is stable isn't known, since that turns on an energy that this method can't give.", "These numbers aren't settled, and are only for information. With the Fermi level at the valence-band top, the formation energy came out at −0.92 eV at a charge of +1, 4.32 eV or less at 0 and 33.46 eV at −4. A bound isn't a run's energy, but that of the next charge with a weakly bound carrier added. A localised carrier's energy is from an orbital of the distorted cell without it, and moves with its band edge from r²SCAN to HSE06. Counted from the valence-band top, the runs put the level (+2/+1) at 4.76 eV.", "O₂ is taken as no richer than at 1000 K and 1 bar, and all else is at 0 K. With the Fermi level less than 2.84 eV above the valence-band top its energy is below zero, so it would form until it had pushed the Fermi level back.", "The remaining notes are on the crystal's structure and ground state.", "The crystal lies 26 meV per atom above another structure of this formula, a measured one (COD 2002282) in space group Pnma."], "on_the_method": {"known_error": "This sort of defect wasn't checked systematically, but donors' levels deeper than 0.1 eV were 0.4 eV from measured ones on average, and anion vacancies' 0.6 eV; formation energies were 0.5 eV off for Schottky and Frenkel pairs, nearly all in halides, and a like calculation of neutral oxygen vacancies was 0.8 eV off."}}, "run_times": {"this_property": ["Our DFT code, r²SCAN single point (14 atoms, 4×4×4 k-mesh): 7 s on 4 vCPUs (AMD EPYC).", "Our DFT code, HSE06 single point with band energies (14 atoms, 3×3×3 k-mesh, bands at 1 k-point): 18 s on 16 vCPUs (AMD EPYC).", "Our DFT code, r²SCAN single point with band energies (14 atoms, 5×5×5 k-mesh, bands at 4 k-points): 9 s on 4 vCPUs (AMD EPYC).", "Our DFT code, r²SCAN DFPT Γ-point phonons, permittivity and Born charges with their ground state (14 atoms, 4×4×4 k-mesh, further k-points of its own for the field's response): 29 s on 16 vCPUs (AMD EPYC).", "pydefect, finite-size charge corrections, 22 runs: 2 to 3 s each on 4 vCPUs, summing to 45 s.", "Its runs, timed or not, include those on the perfect crystal, and any on an element, but not those behind its hull of competing phases."]}}